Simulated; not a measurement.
{"formula": "Tl4OSe", "space_group": "P2_1/m", "property": "relaxed structure and formation energy", "method": {"name": "r²SCAN+rVV10", "program": "our DFT code", "known_error": "On layered crystals in our tests, it missed measured formation enthalpies by 0.08 eV per atom and volumes by 1.9% on average. Its competing phases and elements may have used any of our builds. Put on one zero, their energies agreed within 0.13 meV per atom in nine of ten, but about one magnetic run in fifty ended in another state."}, "notes": ["A learned potential took the relaxation's first steps, and DFT finished it. No distortion of lower symmetry was looked for, except any that an order of spins or orbitals brings, so the crystal may be unstable against one.", "The values with spin–orbit coupling rest on a further run, with no atom moved. All the others leave it out. In our tests on six compounds, our DFT code and VASP differed by 0.01 eV per atom on average in the coupling's effect on the formation energy.", "The hull is built from a list of measured and predicted phases of these elements, in the same method. Most of those were relaxed by a learned potential and then loosely by DFT, which in a few left the potential's cell as it was.", "Without spin–orbit coupling, which lowers free atoms of Tl, Pb, Bi and Po, the cohesive energy is too high.", "A label such as Tl1 counts that element's sites, in the structure's order.", "The formation energy is relative to hcp Tl, O₂ molecules and trigonal Se.", "Our list of phases has no other structure of this formula, so none was compared."], "caution": "Some of these results are doubtful; see the notes after them.", "structure": {"cell": {"a": 7.154, "b": 6.87, "c": 7.027, "beta": 95.52}, "sites": [["Tl", "2e", 0.0746, 0.25, 0.3985], ["Tl", "2e", 0.8579, 0.25, 0.8835], ["Tl", "4f", 0.4058, 0.4986, 0.725], ["O", "2e", 0.8016, 0.25, 0.2016], ["Se", "2e", 0.2762, 0.25, 0.053]], "relaxed_in": "r²SCAN+rVV10", "before_relaxation": {"source": "a calculated one from the Alexandria database", "space_group": "P2_1/m", "cell": {"a": 7.217, "b": 7.165, "c": 7.641, "beta": 92.17}, "sites": [["Tl", "2e", 0.0778, 0.25, 0.378], ["Tl", "2e", 0.8696, 0.25, 0.9122], ["Tl", "4f", 0.4146, 0.5007, 0.7355], ["O", "2e", 0.803, 0.25, 0.2114], ["Se", "2e", 0.2902, 0.25, 0.0469]]}}, "values": {"formation_energy_eV_per_atom": -0.504, "energy_above_hull_meV_per_atom": 48, "cohesive_energy_eV_per_atom": 3.0, "band_gap_eV": 0.15, "gap_is_direct": false, "least_direct_gap_eV": 0.38, "density_g_per_cm3": 8.82, "volume_Å3_per_atom": 28.65, "magnetic_order": "none", "formation_energy_with_spin_orbit_eV_per_atom": -0.436, "band_gap_with_spin_orbit_eV": 0.11, "least_direct_gap_with_spin_orbit_eV": 0.33, "dimensions_of_bonding": 2, "is_polar": false, "nearest_neighbours_Å": {"Tl–O": 2.28, "Tl–Se": 2.94}, "neighbours": {"Tl1": "1 O at 2.28 Å and 1 Se at 2.94 Å (O–Tl–Se 88°)", "Tl2": "1 O at 2.31 Å and 1 Se at 3.11 Å (O–Tl–Se 83°) [2 more Se at 3.61 Å]", "Tl3": "1 O at 2.37 Å and 2 Se at 3.08 and 3.15 Å [TlOSe₂ trigonal pyramid]", "O": "4 Tl (1 at 2.28, 1 at 2.31 and 2 at 2.37 Å) [OTl₄ tetrahedron, angles 94 to 113°]", "Se": "6 Tl at 2.94 to 3.15 Å [distorted SeTl₆ trigonal prism]"}, "shortest_distances_of_other_pairs_Å": {"Tl–Tl": 3.42}, "lowest_mixture_of_other_formulas": [{"formula": "Tl2O", "space_group": "R-3m", "share_of_atoms": 0.5, "formation_energy_eV_per_atom": -0.68, "structure_is_from": "the Materials Project"}, {"formula": "Tl2Se", "space_group": "P3", "share_of_atoms": 0.5, "formation_energy_eV_per_atom": -0.424, "structure_is_by_analogy": true}], "energy_above_that_mixture_meV_per_atom": 48}, "notes_on_the_results": {"notes": ["With a gap as narrow as this crystal's, r²SCAN+rVV10 can put the wrong valley lowest, as it does in Ge.", "Through their 1 O and 1 Se, Tl1 and Tl2 each share an edge with 1 Tl, and corners with 6 Tl (Tl–O/Se–Tl 89 to 145°). Through its 1 O and 2 Se, Tl3 shares edges with 2 Tl, and corners with 9 Tl (Tl–Se/O–Tl 67 to 145°).", "The strongest bonds, judged by their lengths, form layers, and the shortest contact between those is Tl–Tl at 3.55 Å.", "No moments survive from a start with parallel spins.", "The band gap is indirect, from a point near k = (0.31, 0.02, 0.1) to Γ. At their nearest, the two edges' k-points lie 0.30 Å⁻¹ apart. The least direct gap lies at a point near k = (0.17, 0, 0.09). Here k is in the reciprocal axes of the conventional cell.", "Spin–orbit coupling changes the gap by at most a third, and on average narrows the direct gaps by under a third of the least one, so the bands are taken not to be inverted by it.", "In r²SCAN+rVV10, a gap as narrow as this crystal's is often half the real one, or less."]}, "run_times": {"relaxation_and_ground_state": ["The learned potential PET-MAD, first guess at the structure, which DFT may not use (12 atoms): 13 s on 4 vCPUs (AMD EPYC).", "Our DFT code, r²SCAN+rVV10 single point, 4 runs (12 atoms, 36 k-points): from 15 s to 32 s (spin-polarised) on 4 vCPUs (Intel Xeon), summing to 87 s.", "Our DFT code, r²SCAN+rVV10 relaxation, 3 runs (12 atoms): from 11 s (54 k-points, 9 steps) to 13 s (120 k-points, 2 steps) on 16 vCPUs, summing to 36 s.", "Our DFT code, r²SCAN+rVV10 single point with band energies, 3 runs (12 atoms, 72 k-points): from 6 s (bands at 30 k-points) to 10 s (bands at 22 k-points) on 16 vCPUs, summing to 24 s.", "Our DFT code, r²SCAN+rVV10+SOC single point with band energies, 2 runs (12 atoms, 36 k-points): 7 s (with a search for the band edges over many further k-points) and 11 s (bands at 16 k-points) on 16 vCPUs (AMD EPYC).", "Together these used 27 vCPU-minutes."]}}